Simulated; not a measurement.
{"formula": "BaGa2Al", "space_group": "Pnma", "property": "plasma frequency and Fermi velocity", "method": {"name": "r²SCAN", "program": "The DFT code and BoltzTraP2 26.3.1", "known_error": "In our tests on 28 metals, its plasma frequencies missed the measured ones by 13% in the median and were mostly too high, most of all in the magnets Fe and FeSn, at 1.7 and 2.6 times the measured."}, "notes": ["BoltzTraP2 interpolated the bands from 2240 irreducible k-points. The sums over the Fermi surface are at 300 K, without spin–orbit coupling. The plasma frequency is Drude's, unscreened. All electrons are taken to have one mean free path λ, which isn't calculated. Correlations that make electrons heavier are left out."], "structure": {"cell": {"a": 15.354, "b": 4.39, "c": 11.814}, "sites": [["Ba", "4c", 0.0602, 0.25, 0.2491], ["Ba", "4c", 0.297, 0.25, 0.0251], ["Ga", "4c", 0.0173, 0.25, 0.5442], ["Ga", "4c", 0.1073, 0.25, 0.7276], ["Ga", "4c", 0.2752, 0.25, 0.7408], ["Ga", "4c", 0.3734, 0.25, 0.5354], ["Al", "4c", 0.0555, 0.25, 0.9441], ["Al", "4c", 0.3146, 0.25, 0.3227]], "relaxed_in": "r²SCAN", "starting_structure": "a calculated one from the Alexandria database"}, "values": {"plasma_frequency_eV": 2.37, "rms_fermi_velocity_1e5_m_per_s": 3.83, "resistivity_times_mean_free_path_1e-16_ohm_m2": 36.2, "lowest_plasma_frequency_eV": 1.58, "highest_plasma_frequency_eV": 3.41, "resistivity_times_mean_free_path_along_best_axis_1e-16_ohm_m2": 18.8, "resistivity_times_mean_free_path_along_worst_axis_1e-16_ohm_m2": 70.4}, "ground_state": {"method": "r²SCAN", "program": "dft", "energy_above_hull_meV_per_atom": 26, "magnetic_order": "none"}, "notes_on_the_results": {"notes": ["The plasma frequency is 3.41 eV along b, 1.67 along a and 1.58 along c, with a root mean square of 2.37. On their own k-mesh, these sums have 0.37 states per eV and atom at the Fermi level.", "The resistivity times λ is 18.8 × 10⁻¹⁶ Ω m² along b, 64.5 along a and 70.4 along c, with a harmonic mean of 36.2."]}, "run_times": {"this_property": ["r²SCAN single point with band energies, 12 runs (32 atoms, 56 k-points): from 18 s (bands at 28 k-points) to 4.4 min (bands at 320 k-points) on 16 vCPUs, summing to 26 min.", "BoltzTraP2, band interpolation and Boltzmann transport, 6 runs (32 atoms): from 3 s (12 bands, 28 irreducible k-points) to 26 s (12 bands, 2,240 irreducible k-points) on 4 vCPUs, summing to 50 s.", "Together these used 6.9 vCPU-hours."]}}